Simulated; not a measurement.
{"formula": "C4H6N8O8", "space_group": "P2_1", "property": "band gap", "method": {"name": "HSE06, without phonons or spin–orbit coupling, but for the values that name the coupling", "program": "dft", "known_error": "In our tests on crystals of molecules or rare-gas atoms, HSE06's gap was 2 to 4.6 eV narrower than our G₀W₀'s and 3.8 narrower than one measured band gap, though 0.3 above one edge of absorption."}, "notes": ["HSE06's band edges were sought on its k-mesh, at points where the ground state's bands lie at or near their edges, and where its own levels pointed to a narrower gap. So a place that symmetry doesn't fix is usually taken from those bands, and is only rough.", "Coordinates of k are in the reciprocal axes of the conventional cell."], "values": {"band_gap_eV": 5.31, "gap_type": "indirect, but nearly direct", "valence_top_at": "zone-boundary point k = (0.5, 0, 0)", "conduction_bottom_at": "near k = (0.5, 0.2, 0)", "least_direct_gap_eV": 5.32, "least_direct_gap_at": "zone-boundary point k = (0.5, 0, 0)", "band_gap_with_spin_orbit_eV": 5.31}, "structure": {"cell": {"a": 8.512, "b": 6.987, "c": 8.381, "beta": 103.17}, "sites": [["C", "2a", 0.0286, 0, 0.2761], ["C", "2a", 0.1724, 0.2393, 0.7752], ["C", "2a", 0.2488, 0.421, 0.8664], ["C", "2a", 0.3815, 0.3391, 0.6444], ["H", "2a", 0.0569, 0.0931, 0.3833], ["H", "2a", 0.1308, 0.9942, 0.2181], ["H", "2a", 0.1589, 0.1217, 0.856], ["H", "2a", 0.2984, 0.4008, 0.9969], ["H", "2a", 0.3313, 0.4087, 0.5278], ["H", "2a", 0.5042, 0.2913, 0.6498], ["O", "2a", 0.0261, 0.2708, 0.0633], ["O", "2a", 0.0631, 0.5138, 0.3818], ["O", "2a", 0.2087, 0.6871, 0.086], ["O", "2a", 0.2349, 0.7509, 0.4387], ["O", "2a", 0.2842, 0.8847, 0.7734], ["O", "2a", 0.3802, 0.072, 0.2111], ["O", "2a", 0.4788, 0.9761, 0.6631], ["O", "2a", 0.4933, 0.1339, 0.0079], ["N", "2a", 0.0179, 0.3091, 0.6821], ["N", "2a", 0.1015, 0.6832, 0.3817], ["N", "2a", 0.1001, 0.6775, 0.9631], ["N", "2a", 0.1179, 0.5583, 0.8403], ["N", "2a", 0.2783, 0.1807, 0.6702], ["N", "2a", 0.3547, 0.0013, 0.7078], ["N", "2a", 0.3743, 0.4671, 0.781], ["N", "2a", 0.4907, 0.0612, 0.1406]], "relaxed_in": "r²SCAN+rVV10", "starting_structure": "a measured one from the Crystallography Open Database"}, "ground_state": {"method": "r²SCAN+rVV10", "program": "dft", "energy_above_hull_meV_per_atom": 721, "band_gap_eV": 4.04, "magnetic_order": "none"}, "notes_on_the_results": {"notes": ["At their nearest, the two edges' k-points lie 0.18 Å⁻¹ apart.", "Spin–orbit coupling doesn't change the gap in r²SCAN on this structure, and so is taken not to change HSE06's.", "The remaining notes are on the crystal's structure and ground state.", "Its volume ends 8% smaller and its cell's c ends 7% shorter than in the measured structure from which it began. The calculation leaves out thermal and zero-point expansion."]}, "run_times": {"this_property": ["HSE06 single point with band energies (52 atoms, 18 k-points, bands at 7 k-points): 31 s on 16 vCPUs (AMD EPYC).", "r²SCAN single point, 2 runs (52 atoms): 6 s (24 k-points) and 28 s (90 k-points) on 16 vCPUs.", "r²SCAN single point with band energies, 2 runs (52 atoms, 24 k-points): 13 s (bands at 33 k-points) and 56 s (bands at 77 k-points) on 16 vCPUs.", "r²SCAN+SOC single point with band energies (52 atoms, 24 k-points, with a search for the band edges over many further k-points): 7.6 min on 16 vCPUs (Intel Xeon).", "Together these used 2.6 vCPU-hours.", "Of these, the runs added for a study of the band edges with spin–orbit coupling (methods run: r²SCAN, r²SCAN+SOC) used 2.5 vCPU-hours.", "A calculation may also rest on runs that weren't added for it."]}}